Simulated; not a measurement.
{"material": "amorphous SiO₂/largely crystalline HfO₂ with an oxide layer of 50% In and 50% Sr", "family": "dipole layers between amorphous silica and largely crystalline hafnia", "design": {"dopant": "Sr", "codopant": "In", "share": 50}, "added_cations_1e14_per_cm2": {"In": 3.63, "Sr": 3.63}, "method": "Learned potentials made this structure. NEP89 quenched the two films, and PET-MAD relaxed them, and then, with every mass set to 25 u, melted the middle of the stack at 5000 K, held it at 3200 K for 4.5 ps, cooled it to 1400 K in 9 ps and then to 100 K, and relaxed it. r²SCAN at 500 eV (PAW, Γ point, dipole correction) then relaxed it for up to 12 steps, towards 0.12 eV/Å. Atoms tagged 0 stayed where the potentials put them, and those tagged 2 moved as one body. The undoped stacks' and crystalline oxides' values were calculated beforehand in the DFT code, with the same PAW files. A threshold shift is the vacuum step of a blank, which is the same stack with a layer of HfO₂, less this stack's.", "check_against_measurements": "This method missed its check: for six elements, differences between mean shifts were 0.32 V off, where 0.25 was allowed and predicting no change gives 0.44. That supports a large change's direction, and not its size. The other quantities are unchecked. No measured shift was compared for In. Measured with Sr alone, in other stacks: the most negative of five caps of unknown dose (Kirsch et al., Applied Physics Letters, 2008), whose shifts were 0.25 to 0.6 V in size (Sivasubramani et al., VLSI Symposium 2007).", "limits": "There is no silicon channel, gate metal or fixed charge, and the layer was put at the interface by hand. The potentials have no explicit long-range electrostatics. PET-MAD's energies favour large dipoles more than r²SCAN's do, so it probably exaggerates differences between layers. The slab's free faces can set its gap. The melt's height is fixed by an assumed volume for each oxide, which the added thickness mostly repeats.", "note": "This is one small glass. Its step scatters from glass to glass by 0.6 to 1.2 V, depending on the layer, so only the mean of many is a prediction. A state's shares are as the DFT code divides it among the atoms, and another division would give other shares.", "zero_of_the_shifts": "The blank only adds HfO₂ to HfO₂, which should shift nothing, yet its vacuum step lies 0.26 ± 0.05 V from that of the stack with no layer, for an unknown cause. So the zero of these shifts is unsure by about that much, and those from the blank were mostly more negative than the measured ones.", "threshold_shift_of_all_cells_V": {"mean": -0.814, "standard_error": 0.07, "cells": 127, "mean_from_the_stack_with_no_layer": -0.549}, "r2SCAN": {"vacuum_step_hafnia_less_silica_eV": -0.543, "slab_gap_eV": 3.114, "highest_filled_state_shares": {"O": 0.95, "Si": 0.0, "Hf": 0.03, "In": 0.01, "Sr": 0.02}, "lowest_empty_state_shares": {"O": 0.56, "Si": 0.06, "Hf": 0.01, "In": 0.34, "Sr": 0.03}, "threshold_shift_V": -1.384, "largest_force_left_eV_per_angstrom": 0.103, "dopants": {"In": {"effective_coordination_number": 4.01, "oxygen_bond_angstrom": 2.088, "share_of_its_oxygens_on_Si": 0.47, "share_of_its_oxygens_on_Hf": 0.47}, "Sr": {"effective_coordination_number": 5.06, "oxygen_bond_angstrom": 2.528, "share_of_its_oxygens_on_Si": 0.44, "share_of_its_oxygens_on_Hf": 0.67}}, "Si_O_Si_bridges": 42, "oxygens_on_one_Si": 12, "O_O_bonds": 0}, "structure_from_the_learned_potentials": {"cell_angstrom": [10.5, 10.5, 29.0], "elements": "O O O O Si O O Si Si Si O O Si O O O O Si Si O O O O O Si Si O Si O O O O O Si Si Si O Si Si Si Si O O O O O O Si O O O O O O O O O O Si Si Si O O Si O O Si O O O Si O O O O O Hf O O Hf O O O O Hf O O O O O O O Hf O Hf O Hf O O Hf O O Hf Hf Hf Hf O Hf Hf O O Hf O O Hf O O O O O O Hf Hf O Hf O O O O O Hf Hf Hf O O Hf O Hf O O Hf O O O O O O In O O Sr O Sr In O O In Sr In O O Sr", "tags": "101101000001100010010001011001010111111110001101100101011110111010010001211112222122122111112211122211121112211212122121211121121212222212211222111111111111111111", "positions_angstrom": [[2.776, 6.262, 12.528], [8.428, 9.501, 7.366], [1.298, 2.605, 9.503], [8.74, 5.615, 12.065], [6.46, 1.243, 5.89], [0.981, 6.328, 10.83], [7.334, 5.438, 5.607], [0.918, 10.482, 6.404], [5.293, 10.36, 8.135], [8.407, 6.592, 6.065], [3.147, 2.494, 5.973], [6.103, 1.916, 12.144], [6.008, 9.148, 10.57], [2.041, 4.934, 5.943], [6.105, 4.55, 7.857], [6.341, 0.931, 7.482], [5.183, 10.287, 9.752], [0.314, 2.493, 8.217], [7.405, 8.448, 8.062], [1.947, 9.077, 9.965], [0.814, 1.424, 7.127], [8.409, 8.034, 5.235], [5.873, 8.886, 7.673], [4.579, 5.259, 10.038], [0.693, 5.272, 6.811], [4.681, 4.082, 17.983], [0.258, 7.368, 16.562], [3.574, 0.929, 6.018], [9.287, 2.164, 8.61], [5.388, 2.775, 9.688], [3.861, 0.274, 7.494], [2.123, 1.285, 14.334], [2.281, 0.068, 5.506], [0.563, 9.248, 9.178], [1.36, 5.515, 12.237], [8.199, 5.198, 10.609], [0.328, 2.333, 18.851], [0.183, 6.401, 9.388], [9.197, 1.264, 9.966], [5.493, 6.221, 10.978], [2.515, 0.504, 12.974], [7.872, 6.982, 7.557], [10.147, 10.115, 5.456], [5.003, 0.852, 5.22], [6.346, 9.699, 12.063], [10.132, 7.91, 9.316], [0.218, 3.897, 7.476], [6.631, 2.388, 10.682], [1.979, 1.399, 11.723], [9.927, 5.966, 6.04], [1.153, 6.205, 8.039], [4.958, 7.839, 10.787], [7.592, 0.254, 5.23], [1.894, 9.495, 12.908], [3.555, 4.084, 7.984], [7.608, 1.141, 10.246], [0.463, 5.689, 13.604], [7.603, 3.687, 10.727], [1.015, 2.506, 11.106], [6.264, 4.364, 6.225], [5.711, 0.507, 12.907], [10.069, 10.423, 9.745], [9.421, 5.367, 9.529], [4.898, 4.13, 8.897], [9.934, 2.084, 11.189], [6.743, 2.852, 5.775], [3.355, 4.049, 6.358], [1.293, 3.938, 11.839], [0.94, 9.397, 7.608], [4.732, 4.597, 5.67], [8.635, 9.6, 5.757], [7.314, 8.702, 9.704], [4.604, 9.572, 21.965], [8.658, 8.992, 14.613], [8.594, 1.043, 19.954], [3.33, 4.267, 20.25], [9.831, 4.203, 18.441], [7.373, 0.826, 23.724], [2.075, 9.571, 21.758], [0.833, 2.573, 23.347], [7.372, 7.828, 23.736], [8.49, 4.324, 20.142], [7.372, 4.321, 23.73], [4.929, 4.327, 23.773], [7.325, 9.743, 15.785], [4.929, 7.821, 23.776], [4.608, 2.575, 21.96], [7.56, 4.596, 14.736], [8.733, 7.649, 20.096], [3.898, 5.531, 18.046], [5.964, 4.133, 19.037], [8.656, 9.384, 17.459], [6.078, 2.573, 23.353], [9.851, 9.572, 21.967], [0.844, 2.555, 15.365], [3.479, 7.88, 20.196], [7.11, 2.414, 19.723], [4.931, 0.825, 23.776], [7.324, 6.081, 21.775], [6.076, 9.572, 23.356], [9.976, 2.572, 14.016], [1.128, 4.743, 19.109], [9.448, 0.808, 18.018], [0.827, 6.073, 23.349], [2.161, 2.681, 19.602], [5.328, 9.496, 19.15], [2.843, 0.792, 20.054], [3.49, 7.823, 22.244], [6.072, 6.074, 23.356], [0.338, 1.013, 16.516], [0.283, 9.84, 18.779], [8.737, 7.825, 22.258], [5.375, 3.649, 16.51], [7.322, 9.574, 21.771], [7.406, 6.226, 19.644], [4.606, 6.075, 21.956], [10.185, 4.327, 23.778], [8.296, 2.824, 18.03], [2.126, 7.826, 23.722], [3.49, 9.335, 18.196], [9.853, 6.076, 21.963], [2.61, 6.058, 19.575], [9.847, 7.91, 18.283], [5.834, 0.923, 19.499], [3.492, 4.324, 22.241], [2.306, 3.98, 15.257], [4.113, 0.364, 12.75], [2.079, 2.576, 21.758], [6.123, 7.662, 19.16], [2.126, 4.32, 23.716], [4.218, 8.332, 16.3], [3.494, 0.823, 22.242], [8.74, 4.325, 22.256], [10.186, 0.824, 23.776], [9.855, 2.577, 21.964], [0.831, 9.571, 23.348], [7.995, 1.105, 16.336], [8.743, 0.824, 22.253], [2.126, 0.821, 23.712], [5.953, 8.098, 15.292], [2.04, 9.384, 19.621], [2.076, 6.08, 21.763], [10.184, 7.821, 23.78], [7.328, 2.579, 21.769], [6.142, 0.511, 14.448], [6.961, 6.181, 10.261], [5.598, 5.935, 12.522], [1.303, 5.768, 15.76], [3.566, 2.845, 18.12], [10.356, 4.141, 16.458], [7.458, 7.17, 13.65], [5.72, 9.79, 17.245], [4.41, 5.115, 14.492], [2.641, 8.104, 11.565], [1.149, 7.494, 19.23], [3.258, 9.664, 15.442], [9.238, 4.35, 13.584], [4.146, 1.197, 16.254], [7.441, 3.08, 16.087], [8.784, 6.022, 18.137], [3.123, 6.811, 15.647], [0.629, 9.398, 15.153]]}, "structure_after_r2SCAN": {"cell_angstrom": [10.5, 10.5, 29.0], "elements": "O O O O Si O O Si Si Si O O Si O O O O Si Si O O O O O Si Si O Si O O O O O Si Si Si O Si Si Si Si O O O O O O Si O O O O O O O O O O Si Si Si O O Si O O Si O O O Si O O O O O Hf O O Hf O O O O Hf O O O O O O O Hf O Hf O Hf O O Hf O O Hf Hf Hf Hf O Hf Hf O O Hf O O Hf O O O O O O Hf Hf O Hf O O O O O Hf Hf Hf O O Hf O Hf O O Hf O O O O O O In O O Sr O Sr In O O In Sr In O O Sr", "tags": "101101000001100010010001011001010111111110001101100101011110111010010001211112222122122111112211122211121112211212122121211121121212222212211222111111111111111111", "positions_angstrom": [[2.894, 6.198, 12.423], [8.428, 9.501, 7.366], [1.331, 2.564, 9.47], [8.856, 5.506, 11.998], [6.46, 1.243, 5.89], [1.033, 6.289, 10.792], [7.334, 5.438, 5.607], [0.918, 10.482, 6.404], [5.293, 10.36, 8.135], [8.407, 6.592, 6.065], [3.147, 2.494, 5.973], [6.16, 1.916, 12.126], [6.065, 9.141, 10.562], [2.041, 4.934, 5.943], [6.105, 4.55, 7.857], [6.341, 0.931, 7.482], [5.212, 10.27, 9.75], [0.314, 2.493, 8.217], [7.405, 8.448, 8.062], [1.978, 9.021, 9.932], [0.814, 1.424, 7.127], [8.409, 8.034, 5.235], [5.873, 8.886, 7.673], [4.63, 5.272, 10.031], [0.693, 5.272, 6.811], [4.915, 3.941, 17.844], [0.482, 7.272, 16.419], [3.574, 0.929, 6.018], [9.287, 2.164, 8.61], [5.382, 2.765, 9.68], [3.861, 0.274, 7.494], [2.351, 1.22, 14.25], [2.281, 0.068, 5.506], [0.583, 9.227, 9.18], [1.471, 5.46, 12.163], [8.251, 5.158, 10.558], [0.571, 2.222, 18.712], [0.2, 6.392, 9.384], [9.218, 1.247, 9.957], [5.582, 6.207, 10.966], [2.652, 0.434, 12.881], [7.872, 6.982, 7.557], [10.147, 10.115, 5.456], [5.003, 0.852, 5.22], [6.489, 9.699, 12.017], [10.143, 7.898, 9.33], [0.218, 3.897, 7.476], [6.652, 2.373, 10.646], [2.067, 1.342, 11.659], [9.927, 5.966, 6.04], [1.153, 6.205, 8.039], [5.032, 7.824, 10.794], [7.592, 0.254, 5.23], [1.992, 9.445, 12.81], [3.555, 4.084, 7.984], [7.629, 1.123, 10.221], [0.581, 5.622, 13.528], [7.623, 3.664, 10.649], [1.081, 2.444, 11.075], [6.264, 4.364, 6.225], [5.822, 0.47, 12.858], [10.098, 10.411, 9.733], [9.456, 5.34, 9.468], [4.898, 4.13, 8.897], [9.987, 2.06, 11.167], [6.743, 2.852, 5.775], [3.355, 4.049, 6.358], [1.391, 3.884, 11.765], [0.94, 9.397, 7.608], [4.732, 4.597, 5.67], [8.635, 9.6, 5.757], [7.357, 8.695, 9.687], [4.894, 9.443, 21.801], [8.825, 8.902, 14.474], [8.862, 0.918, 19.802], [3.587, 4.143, 20.084], [10.081, 4.083, 18.304], [7.663, 0.697, 23.561], [2.366, 9.441, 21.595], [1.123, 2.443, 23.183], [7.663, 7.699, 23.573], [8.769, 4.211, 19.981], [7.663, 4.192, 23.567], [5.22, 4.197, 23.61], [7.52, 9.631, 15.689], [5.22, 7.691, 23.612], [4.899, 2.445, 21.796], [7.77, 4.465, 14.644], [9.01, 7.515, 19.943], [4.172, 5.405, 17.896], [6.197, 3.943, 18.888], [8.895, 9.258, 17.303], [6.368, 2.444, 23.19], [10.142, 9.443, 21.804], [1.043, 2.471, 15.255], [3.772, 7.784, 20.016], [7.352, 2.262, 19.586], [5.221, 0.696, 23.612], [7.614, 5.952, 21.612], [6.367, 9.443, 23.193], [10.197, 2.436, 13.884], [1.405, 4.631, 18.9], [9.685, 0.687, 17.882], [1.118, 5.944, 23.186], [2.41, 2.556, 19.456], [5.518, 9.335, 19.031], [3.122, 0.664, 19.872], [3.78, 7.694, 22.081], [6.363, 5.944, 23.193], [0.573, 0.914, 16.387], [0.522, 9.72, 18.622], [9.027, 7.695, 22.094], [5.59, 3.515, 16.365], [7.613, 9.445, 21.608], [7.68, 6.108, 19.494], [4.897, 5.946, 21.793], [10.476, 4.197, 23.614], [8.545, 2.698, 17.89], [2.416, 7.697, 23.559], [3.674, 9.191, 18.002], [10.143, 5.947, 21.8], [2.87, 5.94, 19.418], [10.098, 7.799, 18.145], [6.111, 0.744, 19.394], [3.783, 4.195, 22.078], [2.507, 3.883, 15.127], [4.239, 0.266, 12.619], [2.37, 2.446, 21.595], [6.405, 7.554, 19.019], [2.417, 4.191, 23.552], [4.404, 8.227, 16.161], [3.785, 0.694, 22.078], [9.031, 4.196, 22.093], [10.476, 0.695, 23.612], [10.146, 2.447, 21.8], [1.122, 9.441, 23.185], [8.213, 0.977, 16.213], [9.034, 0.695, 22.09], [2.416, 0.692, 23.549], [6.167, 7.992, 15.201], [2.273, 9.266, 19.464], [2.367, 5.95, 21.599], [10.474, 7.692, 23.617], [7.619, 2.45, 21.606], [6.26, 0.463, 14.394], [7.036, 6.175, 10.226], [5.741, 5.888, 12.494], [1.499, 5.667, 15.627], [3.786, 2.72, 17.959], [10.556, 4.044, 16.307], [7.682, 6.979, 13.68], [5.914, 9.672, 17.133], [4.605, 4.964, 14.426], [2.758, 8.052, 11.494], [1.402, 7.377, 19.096], [3.461, 9.528, 15.246], [9.417, 4.196, 13.46], [4.316, 1.062, 16.132], [7.629, 2.937, 15.978], [9.031, 5.908, 17.976], [3.333, 6.68, 15.54], [0.77, 9.301, 15.031]]}, "run_times": ["melt and quench of 2 cells with the learned potential PET-MAD, 64 runs (162 atoms): 3,182 to 5,678 s each on 4 vCPUs (AMD EPYC, Intel Xeon).", "r²SCAN relaxation, 128 runs (162 atoms): 132 to 921 s each on 16 vCPUs (AMD EPYC, Intel Xeon).", "HSE06 single point, 4 runs (162 atoms): 503 to 770 s each on 16 vCPUs (AMD EPYC)."]}